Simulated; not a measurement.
{"formula": "Cs2KMnF6", "space_group": "Fm-3m", "property": "the elastic constants, and the bulk, shear and Young's moduli", "method": {"name": "small strains, starting from the crystal as relaxed in vdW-DF2", "program": "VASP 6.6.1", "run_in": "vdW-DF2", "as_run": ["VASP strained the relaxed crystal, in vdW-DF2."], "in_general": "The cell is strained slightly along each independent direction, its atoms are relaxed, and the elastic constants are read from the stresses, in the ground state's own method and magnetic order. The moduli are Hill's means for a dense polycrystal at 0 K. They say how a perfect crystal gives at first, and nothing of when it yields or breaks. Our DFT code, VASP or ABINIT gives the forces and stresses, and our own scripts fit the constants to them. Outside our DFT code they also relax the atoms, and they correct VASP's stress for its cutoff."}, "notes": ["VASP strained the relaxed crystal, in vdW-DF2."], "caution": "Some of these results are doubtful; see the notes after them.", "structure": {"cell": {"a": 9.208}, "sites": [["Cs", "8c", 0.25, 0.25, 0.25], ["K", "4a", 0, 0, 0], ["Mn", "4b", 0.5, 0.5, 0.5], ["F", "24e", 0.2837, 0, 0]], "relaxed_in": "vdW-DF2", "starting_structure": "a calculated one from the Materials Project"}, "values": {"bulk_modulus_in_GPa": null, "shear_modulus_in_GPa": null, "Young's_modulus_in_GPa": null}, "notes_on_the_results": {"notes": ["Stiffness: no reliable result. A strained cell lies 1.0 meV per atom lower than it would if its stress were linear in the strain, so the stresses give no reliable elastic constants. That can happen where a strain lets an open shell's orbitals or spins settle into another state, or where the crystal is near an instability.", "A linear fit to the stresses all the same gives, in GPa, C₁₁ = −4.7, C₁₂ = 57.6, C₄₄ = 16.0 (atoms relaxed under strains of about 1%, averaged over magnetic domains). By those the crystal would be mechanically unstable. These numbers may be far off, and don't count as results."]}, "run_times": {"this_calculation": ["The learned potential PET-OMat, finite-difference Hessian to precondition DFT's relaxation, 5 runs (10 atoms): 11 s each on 4 vCPUs (AMD EPYC), summing to 55 s.", "VASP, vdW-DF2 relaxation in a fixed cell for the elastic constants, 5 runs (10 atoms, 9×9×9 k-mesh, spin-polarised): from 8.4 min (2 steps) to 2.0 h (11 steps) on 16 vCPUs, summing to 4.3 h.", "VASP, vdW-DF2 single point for the elastic constants (10 atoms, 9×9×9 k-mesh, spin-polarised): 5.5 min on 16 vCPUs (Intel Xeon).", "Together these used 70 vCPU-hours."]}}